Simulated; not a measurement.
{"formula": "LaNiSi", "space_group": "I4_1md", "property": "shifts of the vibrations at Γ with pressure", "method": {"name": "harmonic modes at Γ, from force constants by perturbation theory in r²SCAN, in cells with 2% less and more volume, with the shape and atoms relaxed", "program": "The DFT code, with our own scripts for the modes and their slopes", "known_error": "In our only test on a metal, Sb, the slope was nearly twice the measured one, while in 14 insulators without moments, half of 62 measured slopes, all under 10 cm⁻¹ per GPa, were met within 0.4."}, "notes": ["A Grüneisen parameter is −d ln ν/d ln V, and a slope is that times the frequency over the bulk modulus, both at zero pressure and 0 K.", "In our tests, two codes' Grüneisen parameters differed by up to 0.15 for lines above 170 cm⁻¹, and mostly by up to 0.4 for those from 90 to 150, and none under 90 was compared. For a line near 90 cm⁻¹ that pressure softens fast, they were −5.9 and −4.4.", "In our tests on 20 non-magnetic metals in r²SCAN, 1.5 times the k-points along each axis changed the highest line's Grüneisen parameter by 3% or less in 18, and by 10 and 14% in the other two.", "The k-points can move a metal's low modes far: in our tests a denser mesh raised one by half in one metal, and made a large imaginary one real in another.", "The remaining notes are on the crystal's structure and ground state.", "A real form can lie above another if it is made at high pressure or temperature. DFT can also misrank two forms, as r²SCAN puts rutile above anatase, and hcp Co above bcc."], "caution": "Some of these results are doubtful; see the notes after them.", "structure": {"cell": {"a": 4.193, "c": 13.943}, "sites": [["La", "4a", 0, 0, 0], ["Ni", "4a", 0, 0, 0.4097], ["Si", "4a", 0, 0, 0.5793]], "relaxed_in": "r²SCAN", "starting_structure": "a calculated one from the Materials Project"}, "values": {"highest_mode_slope_cm-1_per_GPa": 6.8, "highest_mode_gruneisen_parameter": 2.19, "least_gruneisen_parameter_of_modes_from_50_cm-1": 1.01, "modes": [{"frequency_cm-1": 65, "symmetry": "E", "allowed_in": "Raman and infrared", "gruneisen_parameter": 1.3, "slope_cm-1_per_GPa": 0.9, "kinetic_energy_and_motion": "La 81%"}, {"frequency_cm-1": 113, "symmetry": "B1", "allowed_in": "Raman", "gruneisen_parameter": 1.1, "slope_cm-1_per_GPa": 1.2, "kinetic_energy_and_motion": "La 91%"}, {"frequency_cm-1": 124, "symmetry": "E", "allowed_in": "Raman and infrared", "gruneisen_parameter": 1.7, "slope_cm-1_per_GPa": 2.2, "kinetic_energy_and_motion": "Ni 64%, La 34%"}, {"frequency_cm-1": 135, "symmetry": "A1", "allowed_in": "Raman and infrared", "gruneisen_parameter": 1.8, "slope_cm-1_per_GPa": 2.5, "kinetic_energy_and_motion": "Ni 54%, La 37%"}, {"frequency_cm-1": 137, "symmetry": "E", "allowed_in": "Raman and infrared", "gruneisen_parameter": 1.1, "slope_cm-1_per_GPa": 1.5, "kinetic_energy_and_motion": "Ni 79%, La 17%"}, {"frequency_cm-1": 183, "symmetry": "B1", "allowed_in": "Raman", "gruneisen_parameter": 1.79, "slope_cm-1_per_GPa": 3.4, "kinetic_energy_and_motion": "Ni 91%"}, {"frequency_cm-1": 236, "symmetry": "E", "allowed_in": "Raman and infrared", "gruneisen_parameter": 1.01, "slope_cm-1_per_GPa": 2.5, "kinetic_energy_and_motion": "Si 93%"}, {"frequency_cm-1": 288, "symmetry": "B1", "allowed_in": "Raman", "gruneisen_parameter": 1.64, "slope_cm-1_per_GPa": 4.9, "kinetic_energy_and_motion": "Si 98%; stretches Ni–Si"}, {"frequency_cm-1": 293, "symmetry": "A1", "allowed_in": "Raman and infrared", "gruneisen_parameter": 2.05, "slope_cm-1_per_GPa": 6.2, "kinetic_energy_and_motion": "Si 79%, Ni 20%; stretches Ni–Si"}, {"frequency_cm-1": 302, "symmetry": "E", "allowed_in": "Raman and infrared", "gruneisen_parameter": 2.19, "slope_cm-1_per_GPa": 6.8, "kinetic_energy_and_motion": "Si 80%, Ni 17%; stretches Ni–Si"}], "bulk_modulus_GPa": 97, "percent_change_of_axes_for_1_percent_of_volume": {"a": 0.35, "c": 0.3}}, "ground_state": {"method": "r²SCAN", "program": "dft", "energy_above_hull_meV_per_atom": 26, "magnetic_order": "none"}, "notes_on_the_results": {"notes": ["If it's really a metal, free electrons largely hide the infrared lines.", "A separate calculation of its harmonic spectrum, by frozen waves, found no imaginary mode at its own wavevectors.", "The remaining notes are on the crystal's structure and ground state.", "The crystal lies 26 meV per atom above another structure of this formula, one from Alexandria in space group P2_13."]}, "run_times": {"this_property": ["r²SCAN relaxation in a fixed cell, 3 runs (6 atoms, 800 k-points): from 40 s (3 steps) to 62 s (4 steps) on 4 vCPUs (Intel Xeon), summing to 2.7 min.", "r²SCAN relaxation in a fixed cell, 2 runs (6 atoms, 800 k-points): 8 s (1 step) and 12 s (2 steps) on 16 vCPUs.", "r²SCAN DFPT Γ-point phonons with their ground state, 3 runs (6 atoms, 800 k-points): 4.3 to 4.9 min each on 16 vCPUs (AMD EPYC), summing to 14 min.", "Together these used 4.0 vCPU-hours."]}}